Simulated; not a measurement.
{"formula": "BaAl4Se7", "space_group": "Pc", "property": "spin–orbit splittings at the band edges", "method": {"name": "r²SCAN with spin–orbit coupling", "program": "dft", "known_error": "In our tests on 11 semiconductors with no atom heavier than tellurium, r²SCAN's split-off energies were typically 5% under the measured ones (in Carrier and Wei, arXiv:cond-mat/0403409), while its gaps are usually too narrow, and its spin splittings have had only one test against measurement (Sakano et al., arXiv:1205.3005)."}, "notes": ["The bands, and so the gap, were made self-consistent with spin–orbit coupling, with no atom moved.", "Coordinates of k are in the reciprocal axes of the conventional cell.", "The remaining notes are on the crystal's structure and ground state.", "The gap in r²SCAN+rVV10 is typically 20 to 30% too narrow, by our tests."], "values": {"r²SCAN_gap_without_the_coupling_eV": 2.92, "r²SCAN_gap_with_the_coupling_eV": 2.91, "valence_top_at": "zone-boundary point k = (0, 0.5, 0)", "conduction_bottom_at": "zone-boundary point k = (0, 0.5, 0)", "valence_spin_splitting_meV": 0, "valence_spin_splitting_coefficient_α_eV_Å": 0.09, "conduction_spin_splitting_meV": 0, "conduction_spin_splitting_coefficient_α_eV_Å": "under 0.05"}, "structure": {"cell": {"a": 7.652, "b": 6.523, "c": 14.704, "beta": 121.17}, "sites": [["Ba", "2a", 0, 0.1444, 0], ["Al", "2a", 0.0739, 0.3452, 0.3184], ["Al", "2a", 0.3296, 0.1345, 0.8209], ["Al", "2a", 0.559, 0.338, 0.3051], ["Al", "2a", 0.5652, 0.4882, 0.0445], ["Se", "2a", 0.0025, -0.0003, 0.2673], ["Se", "2a", 0.2393, 0.394, 0.5025], ["Se", "2a", 0.2402, 0.4791, 0.739], ["Se", "2a", 0.4703, 0.0125, 0.2253], ["Se", "2a", 0.5596, 0.1358, 0.0061], ["Se", "2a", 0.7481, 0.4745, 0.7401], ["Se", "2a", 0.7788, 0.3522, 0.4913]], "relaxed_in": "r²SCAN+rVV10", "starting_structure": "a measured one from the Crystallography Open Database"}, "ground_state": {"method": "r²SCAN+rVV10", "program": "dft", "energy_above_hull_meV_per_atom": 14, "magnetic_order": "none"}, "notes_on_the_results": {"notes": ["Without the coupling, neither edge is a threefold level that lies clear of the other bands, so no split-off energy is given.", "Spins at the valence edge: the band's two branches lie within 1 meV of each other. Near the zone-boundary point k = (0, 0.5, 0) they part by 2αk, with a linear coefficient α of 0.09 eV Å along [0 1 0] and next to nothing across it. The spins mix Rashba's pattern with Dresselhaus's. Their component along any one axis makes up at most 82% of their squared length, with each direction of k weighted by its splitting squared. By the same measure, Rashba's pattern makes up 78%.", "Spins at the conduction edge: the band's two branches lie within 1 meV of each other. Near the zone-boundary point k = (0, 0.5, 0) they have no splitting that is linear in k, or one with a coefficient under 0.05 eV Å."]}, "run_times": {"this_property": ["r²SCAN single point (24 atoms, 18 k-points): 17 s on 4 vCPUs (AMD EPYC).", "r²SCAN single point (24 atoms, 64 k-points): 26 s on 16 vCPUs (AMD EPYC).", "r²SCAN single point with band energies (24 atoms, 18 k-points, bands at 55 k-points): 29 s on 16 vCPUs (AMD EPYC).", "r²SCAN single point with band energies (24 atoms, 18 k-points, bands at 5 k-points): 19 s on 4 vCPUs (AMD EPYC).", "r²SCAN+SOC single point with band energies (24 atoms, 18 k-points, with a search for the band edges over many further k-points): 2.8 min on 16 vCPUs (AMD EPYC).", "Together these used 62 vCPU-minutes."]}}